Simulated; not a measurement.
{"formula": "BiCuS", "space_group": "P1", "property": "Seebeck coefficient against doping and temperature", "of": {"carriers": "electrons"}, "method": {"name": "Boltzmann equation at a constant relaxation time, on r²SCAN's bands with spin–orbit coupling", "program": "The DFT code and BoltzTraP2 26.3.1", "known_error": "In our tests on six undoped semimetals at 300 K, it had the wrong sign in four, and missed the measured coefficients by 9 to 177 μV/K. In later tests with the DFT code on ScAs and WSi₂, whose bands overlap by over 1 eV, it had the right signs, and missed their small coefficients by up to 7 μV/K. Our only test on a doped crystal whose bands overlap by over 0.1 eV in r²SCAN was Cu₃SbSe₄, which is really a semiconductor, and there it missed measured coefficients by up to 340 μV/K."}, "notes": ["BoltzTraP2 interpolated the bands from 664 k-points that symmetry leaves distinct, and misses further points near the edges by about 10 meV.", "Each mass is that of one parabolic band with as many electrons and the same conductivity or Seebeck coefficient. Those are of the electrons alone, and count the undoped crystal's own among them.", "The values without an axis are for grains of all orientations side by side. In so low a symmetry the axes are the conductivity's principal ones, which are found anew at each doping and temperature.", "While one sign of carrier conducts, the coefficient depends on how the relaxation time changes with energy, and not on its length. The second set of values has scattering in proportion to the density of states, which in doped crystals missed measurements by more, nearly always falling short, and sometimes had the wrong sign. Among undoped semimetals it had the measured sign in CoSi, NbP, NbAs, TaAs and ScAs, but on r²SCAN's bands not in Fe₂VAl.", "Doping only moves the Fermi level in the static crystal's bands, which is crude at 10²¹ per cm³. Phonon drag and polarons are left out, and whether the crystal can be so doped or so heated isn't calculated.", "The remaining notes are on the crystal's structure and ground state.", "r²SCAN puts Cu's and Ag's filled d levels too high, so such a compound's gap is typically 0.6 to 1.1 eV too narrow, and can close."], "caution": "Some of these results are doubtful; see the notes after them.", "structure": {"cell": {"a": 4.073, "b": 5.818, "c": 6.306, "alpha": 82.97, "beta": 90.94, "gamma": 75.44}, "sites": [["Bi", "1a", 0, 0, 0], ["Bi", "1a", 0.4643, 0.0739, 0.6378], ["Cu", "1a", 0.3415, 0.5034, 0.2399], ["Cu", "1a", 0.8415, 0.5571, 0.7439], ["S", "1a", 0.3313, 0.5657, 0.5884], ["S", "1a", 0.86, 0.4411, 0.1035]], "relaxed_in": "r²SCAN", "starting_structure": "a calculated one from the Alexandria database"}, "values": {"net_doping_per_cm3": [1e+18, 1e+19, 1e+20, 1e+21], "seebeck_coefficient_microvolt_per_K": {"300 K": [4, 4, 1, -21], "600 K": [2, 1, -2, -35], "900 K": [-2, -2, -6, -40]}, "seebeck_coefficient_with_scattering_by_density_of_states_microvolt_per_K": {"300 K": [-7, -7, -7, -11], "600 K": [-20, -20, -21, -24], "900 K": [-27, -27, -28, -31]}, "seebeck_coefficient_by_axis_microvolt_per_K": {"best conducting": {"300 K": [-26, -26, -27, -27], "600 K": [-55, -55, -55, -52], "900 K": [-78, -78, -78, -69]}, "second": {"300 K": [38, 37, 34, 4], "600 K": [85, 84, 81, 13], "900 K": [113, 112, 110, 49]}, "third": {"300 K": [37, 37, 38, -4], "600 K": [40, 41, 42, 15], "900 K": [42, 42, 41, 18]}}, "conductivity_over_relaxation_time_1e18_per_ohm_m_s": {"300 K": [38, 38, 38, 47], "600 K": [41, 41, 41, 50], "900 K": [46, 46, 46, 53]}, "conductivity_over_relaxation_time_by_axis_1e18_per_ohm_m_s": {"best conducting": {"300 K": [60, 61, 64, 110], "600 K": [65, 65, 68, 110], "900 K": [72, 72, 75, 110]}, "second": {"300 K": [29, 29, 27, 18], "600 K": [32, 32, 30, 20], "900 K": [38, 38, 36, 23]}, "third": {"300 K": [25, 25, 23, 16], "600 K": [27, 26, 25, 19], "900 K": [27, 27, 26, 22]}}, "undoped_seebeck_coefficient_microvolt_per_K": {"300 K": 4, "600 K": 2, "900 K": -2}, "undoped_seebeck_coefficient_with_scattering_by_density_of_states_microvolt_per_K": {"300 K": -7, "600 K": -20, "900 K": -27}, "undoped_seebeck_coefficient_by_axis_microvolt_per_K": {"best conducting": {"300 K": -26, "600 K": -55, "900 K": -78}, "second": {"300 K": 38, "600 K": 85, "900 K": 113}, "third": {"300 K": 37, "600 K": 40, "900 K": 42}}, "undoped_conductivity_over_relaxation_time_1e18_per_ohm_m_s": {"300 K": 38, "600 K": 41, "900 K": 46}, "undoped_conductivity_over_relaxation_time_by_axis_1e18_per_ohm_m_s": {"best conducting": {"300 K": 60, "600 K": 65, "900 K": 72}, "second": {"300 K": 29, "600 K": 32, "900 K": 38}, "third": {"300 K": 25, "600 K": 27, "900 K": 27}}, "undoped_carriers_of_each_sign_per_cm3": {"300 K": 3.9e+20, "600 K": 4.6e+20, "900 K": 5.7e+20}, "fermi_level_above_the_conduction_band_bottom_eV": {"300 K": [0.28, 0.28, 0.3, 0.43], "600 K": [0.29, 0.29, 0.3, 0.43], "900 K": [0.3, 0.3, 0.31, 0.43]}, "conductivity_mass_in_electron_masses": {"300 K": [0.46, 0.46, 0.47, 0.64], "600 K": [0.51, 0.51, 0.52, 0.66], "900 K": [0.57, 0.57, 0.58, 0.7]}, "seebeck_mass_in_electron_masses": {"300 K": [0.64, 0.64, 0.67, 0.93], "600 K": [0.72, 0.73, 0.74, 0.95], "900 K": [0.8, 0.8, 0.81, 0.93]}, "highest_power_factor_over_relaxation_time_1e10_W_per_m_K2_s": {"300 K": 2.0, "600 K": 6.0, "900 K": 8.3}, "doping_at_that_power_factor_per_cm3": {"300 K": 1e+21, "600 K": 1e+21, "900 K": 1e+21}, "seebeck_coefficient_at_that_power_factor_microvolt_per_K": {"300 K": -21, "600 K": -35, "900 K": -40}, "overlap_of_these_bands_eV": 0.49}, "ground_state": {"method": "r²SCAN", "program": "dft", "energy_above_hull_meV_per_atom": 75, "magnetic_order": "none"}, "notes_on_the_results": {"notes": ["The undoped crystal's own electrons and holes change the coefficient by 10 μV/K or more up to 10²⁰ per cm³ at 300 K, up to 10²¹ at 600 K and up to 10²¹ at 900 K, and the second set's often at heavier doping and lower temperature too. Those values, of which some even have their sign reversed, hang on the overlap, and on giving electrons and holes the same relaxation time. r²SCAN can close a real gap. HSE06 gives these bands no gap.", "The bands have an overlap of 0.49 eV, against an overlap of 0.07 eV without spin–orbit coupling. A narrow gap or an overlap can change much with the method, and these results with it.", "Within 0.3 eV of their bottom, the conduction bands have minima at a point near k = (0.34, 0.61, 0) (2 valleys, in one spin–orbit branch). Here k is in the reciprocal axes of the conventional cell. Valleys with a barrier of under 15 meV between them count as one. Where the coupling parts the spins, a valley that is named for a point may lie beside it.", "If the real crystal has a gap, even HSE06 may leave it too narrow or closed, since the structure was relaxed without one, which can move the bonds that set it.", "The undoped values hang on the overlap, and the coefficient above all on the assumption that electrons and holes have the same relaxation time. At 300 and 600 K the two sets disagree even in its sign, so the bands alone don't settle it.", "The highest power factor is sought among the dopings of 10¹⁷ to 10²¹ per cm³ that give the coefficient the carriers' own sign, and leave the Fermi level within 0.5 eV of the overlap. At 300, 600 and 900 K it is still rising at one of those limits. At 300, 600 and 900 K its coefficient is under 100 μV/K in size, so the carriers' own conduction of heat would leave a poor thermoelectric.", "The remaining notes are on the crystal's structure and ground state.", "Spin–orbit coupling takes the ground state's density of states at the Fermi level from 0.09 to 0.19 per eV per atom."]}, "run_times": {"this_property": ["r²SCAN+SOC single point with band energies, 3 runs (6 atoms, 360 k-points): from 40 s (bands at 136 k-points) to 55 s (bands at 264 k-points) on 16 vCPUs (AMD EPYC), summing to 2.5 min.", "BoltzTraP2, band interpolation and Boltzmann transport (6 atoms, 16 bands, 664 irreducible k-points): 15 s on 4 vCPUs (AMD EPYC).", "BoltzTraP2, band interpolation and search for valleys (6 atoms, 16 bands, 664 irreducible k-points): 9 s on 4 vCPUs (AMD EPYC).", "Together these used 41 vCPU-minutes."]}}